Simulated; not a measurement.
{"formula": "Bi3SbO7", "space_group": "C222_1", "property": "refractive index and optical absorption", "method": {"name": "r²SCAN by independent particles, moved to HSE06's gap, without excitons, local fields, phonons or spin–orbit coupling", "program": "dft", "known_error": "In our tests on 54 crystals with direct gaps over 1.2 eV, it missed the refractive index measured below the gap by 3% on average, while Abbe numbers were about a quarter too high, and absorption near the edge was often only half the measured."}, "notes": ["If p, d or f levels of Bi and Sb form a band edge, spin–orbit coupling mixes them, which can brighten a weak or forbidden transition, though not one that parity forbids.", "The onsets share the error of HSE06's gap. In our tests on 56 compounds of Tl, Pb or Bi, HSE06 without spin–orbit coupling missed the measured gap by 0.5 eV on average, and was usually too wide.", "Coordinates of k are in the reciprocal axes of the conventional cell.", "The remaining notes are on the crystal's structure and ground state.", "With spin–orbit coupling a gap in r²SCAN is usually too narrow, so it needn't be nearer the real one than the gap without."], "caution": "Some of these results are doubtful; see the notes after them.", "values": {"refractive_index_at_long_wavelengths": 2.32, "electronic_permittivity": 5.4, "refractive_index_at_589_nm": 2.42, "refractive_index_at_589_nm_by_polarisation": {"along a": 2.41, "along b": 2.44, "along c": 2.42}, "birefringence_at_long_wavelengths": 0.035, "birefringence_at_589_nm": 0.034, "abbe_number": 18, "onset_of_direct_absorption_at_1_per_μm_eV": 3.52, "onset_above_band_gap_eV": 0.43, "onset_of_direct_absorption_at_10_per_μm_eV": 3.99, "direct_absorption_at_589_nm_per_μm": 0, "efficiency_of_an_ideal_solar_cell_0.5_μm_thick_by_direct_absorption_percent": 1.1}, "structure": {"cell": {"a": 7.796, "b": 10.951, "c": 7.624}, "sites": [["Bi", "4a", 0.0374, 0, 0], ["Bi", "8c", 0.2387, 0.2566, 0.755], ["Sb", "4a", 0.5005, 0, 0], ["O", "4b", 0, 0.1321, 0.25], ["O", "4b", 0, 0.5565, 0.25], ["O", "4b", 0, 0.8639, 0.25], ["O", "8c", 0.1698, 0.371, 0.0418], ["O", "8c", 0.199, 0.3847, 0.4636]], "relaxed_in": "r²SCAN", "starting_structure": "a calculated one from the Alexandria database"}, "ground_state": {"method": "r²SCAN", "program": "dft", "energy_above_hull_meV_per_atom": 34, "magnetic_order": "none"}, "notes_on_the_results": {"notes": ["Every transition is moved up by 0.71 eV, which makes the least direct gap 3.43 eV, as in HSE06. The band gap in HSE06 is 3.09 eV, and without phonons nothing is absorbed between the two.", "The transition across r²SCAN's least direct gap, at a point near k = (0, 0.78, 0), is weak: its Kane energy 2|p|²/m is 0.02 eV, as a mean over polarisations (0.00 along a, 0.00 along b and 0.07 along c). The first transition at that point whose mean Kane energy is 1 eV or more lies 0.71 eV higher.", "The polarisations' onsets lie close together: their spread, from where one reaches 1 per μm to where all do, is 0.07 eV.", "Up to 10 eV, the mean ε₂, smoothed by 0.1 eV, has a peak of 8.2 at 5.9 eV.", "Sunlight (AM1.5G) offers 1.4 mA/cm² above the band gap of 3.09 eV, of which a film 500 nm thick on a mirror, with no reflection at its front, absorbs 0.4 by direct transitions. With only the radiative loss of a perfect absorber with that gap, a film's efficiency would be 1.1%. With so indirect a gap a real film also absorbs with a phonon's help, as silicon does, and could be far more efficient.", "Spin–orbit coupling, which is left out, narrows the least direct gap by 0.58 eV, and may move the onsets by as much. A solar cell's efficiency could be far from this one.", "The remaining notes are on the crystal's structure and ground state.", "The crystal lies 34 meV per atom above another structure of this formula, a measured one (COD 9009778) in space group P-1.", "Without spin–orbit coupling, a wide gap in r²SCAN of an oxide of Bi is typically within about 10% of the measured edge of absorption."]}, "run_times": {"this_property": ["HSE06 single point with band energies, 2 runs (22 atoms, 45 k-points): 26 s (bands at 9 k-points) and 30 s (bands at 1 k-point) on 16 vCPUs (AMD EPYC).", "r²SCAN single point with independent-particle optics (22 atoms, 60 k-points, 30-point k-mesh for the optics, 171 bands, k·p interpolation between the k-points): 2.0 min on 4 vCPUs (AMD EPYC).", "r²SCAN single point with independent-particle optics (22 atoms, 60 k-points, 1 k-point for the optics, 36 empty bands): 44 s on 4 vCPUs (AMD EPYC).", "Together these used 26 vCPU-minutes."]}}